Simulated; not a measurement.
{"formula": "TmRuSi", "space_group": "Pnma", "property": "plasma frequency and Fermi velocity", "method": {"name": "r²SCAN", "program": "Our DFT code and BoltzTraP2 26.3.1", "known_error": "In our tests on 28 metals, its plasma frequencies missed the measured ones by 13% in the median and were mostly too high, most of all in the magnets Fe and FeSn, at 1.7 and 2.6 times the measured."}, "notes": ["BoltzTraP2 interpolated the bands from 440 irreducible k-points. The sums over the Fermi surface are at 300 K, without spin–orbit coupling. The plasma frequency is Drude's, unscreened. All electrons are taken to have one mean free path λ, which isn't calculated. Correlations that make electrons heavier are left out.", "The remaining notes are on the crystal's structure and ground state.", "Tm is calculated as trivalent, with its 4f electrons held in the core, so their moment and levels are left out. Its PAW file is pslibrary's, regenerated with an added f projector that was set by agreement with VASP."], "caution": "The crystal's structure or ground state is in some doubt; see the notes after the results.", "structure": {"cell": {"a": 6.885, "b": 4.275, "c": 7.028}, "sites": [["Tm", "4c", 0.0129, 0.25, 0.1884], ["Ru", "4c", 0.3458, 0.25, 0.9347], ["Si", "4c", 0.1972, 0.25, 0.6066]], "relaxed_in": "r²SCAN", "starting_structure": "a calculated one from the Materials Project"}, "values": {"plasma_frequency_eV": 3.13, "rms_fermi_velocity_1e5_m_per_s": 2.98, "resistivity_times_mean_free_path_1e-16_ohm_m2": 16.1, "lowest_plasma_frequency_eV": 2.18, "highest_plasma_frequency_eV": 3.92, "resistivity_times_mean_free_path_along_best_axis_1e-16_ohm_m2": 11.2, "resistivity_times_mean_free_path_along_worst_axis_1e-16_ohm_m2": 28.8}, "ground_state": {"method": "r²SCAN", "program": "our DFT code", "energy_above_hull_meV_per_atom": 0, "magnetic_order_without_4f_moments": "none"}, "notes_on_the_results": {"notes": ["The plasma frequency is 3.92 eV along b, 3.06 along c and 2.18 along a, with a root mean square of 3.13. On their own k-mesh, these sums have 0.73 states per eV and atom at the Fermi level.", "The resistivity times λ is 11.2 × 10⁻¹⁶ Ω m² along b, 15.9 along c and 28.8 along a, with a harmonic mean of 16.1.", "The remaining notes are on the crystal's structure and ground state.", "Learned potentials relaxed some other structures of this formula and put them higher, and DFT didn't calculate them, so one may still be lower."]}, "run_times": {"this_property": ["Our DFT code, r²SCAN single point with band energies, 5 runs (12 atoms, 224 k-points): from 11 s (bands at 72 k-points) to 22 s (bands at 320 k-points) on 16 vCPUs (AMD EPYC), summing to 81 s.", "BoltzTraP2, band interpolation and Boltzmann transport, 3 runs (12 atoms, 7 bands): from 2 s (176 irreducible k-points) to 3 s (440 irreducible k-points) on 4 vCPUs (AMD EPYC), summing to 8 s.", "Together these used 22 vCPU-minutes."]}}